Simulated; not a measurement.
{"formula": "VRhSi", "space_group": "Pnma", "property": "band gap", "method": {"name": "HSE06, without phonons or spin–orbit coupling", "program": "dft", "known_error": "In our tests HSE06 closed several narrow gaps, of up to 0.3 eV, and an optical one of 0.75 eV. A zero can also be false where the real crystal has a lower symmetry."}, "notes": ["The remaining notes are on the crystal's structure and ground state.", "r²SCAN can give a metal moments that are too large, or that the real one lacks, and can choose the wrong order.", "r²SCAN's large moments on V made several metals' volumes over 5% too large in our tests."], "values": {"band_gap_eV": 0.0}, "structure": {"cell": {"a": 6.027, "b": 3.86, "c": 7.093}, "sites": [["V", "4c", 0.026, 0.25, 0.1862], ["Rh", "4c", 0.1531, 0.25, 0.5604], ["Si", "4c", 0.2613, 0.25, 0.8804]], "relaxed_in": "r²SCAN", "starting_structure": "a calculated one from the Open Quantum Materials Database"}, "ground_state": {"method": "r²SCAN", "program": "dft", "energy_above_hull_meV_per_atom": 0, "band_gap_eV": 0.0, "magnetic_order": "antiferromagnetic"}, "run_times": {"this_property": ["HSE06 single point with band energies (12 atoms, 108 k-points, bands at 12 k-points, spin-polarised): 1.9 min on 16 vCPUs (AMD EPYC).", "HSE06 single point (12 atoms, 108 k-points, spin-polarised): 77 s on 16 vCPUs (AMD EPYC).", "Together these used 50 vCPU-minutes."]}}